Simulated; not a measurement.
{"formula": "Ag2HfF7", "space_group": "C2/c", "property": "refractive index and optical absorption", "method": {"name": "r²SCAN by independent particles, moved to HSE06's gap, without excitons, local fields, phonons or spin–orbit coupling", "program": "dft", "known_error": "We have no test on magnets, and in our tests on 54 other crystals with direct gaps over 1.2 eV, it missed the refractive index measured below the gap by 3% on average."}, "notes": ["In a magnet one shift for all transitions is crude, and those within an ion's own shell, which colour many such crystals, are missing.", "The onsets share the error of HSE06's gap. We have no test on such magnets, and in our tests on 44 magnetic insulators of 3d metals HSE06 missed the measured gap by 0.7 eV on average.", "The remaining notes are on the crystal's structure and ground state.", "r²SCAN can choose the wrong magnetic order, or give one to a crystal that really has none."], "caution": "Some of these results are doubtful; see the notes after them.", "structure": {"cell": {"a": 11.885, "b": 6.285, "c": 7.378, "beta": 120.18}, "sites": [["Ag", "8f", 0.1643, -0.0049, 0.2274], ["Hf", "4e", 0, 0.5054, 0.25], ["F", "4e", 0, 0.884, 0.25], ["F", "8f", 0.0753, 0.3588, 0.054], ["F", "8f", 0.1214, 0.2628, 0.4203], ["F", "8f", 0.1837, 0.3696, 0.8267]], "relaxed_in": "r²SCAN", "starting_structure": "a calculated one from the Alexandria database"}, "values": {"refractive_index_at_long_wavelengths": 2.49, "electronic_permittivity": 7.11, "refractive_index_at_589_nm": 1.46, "refractive_index_at_589_nm_by_polarisation": {"at 5° from a": 0.92, "nearly perpendicular to the ab plane": 1.7, "along b": 1.76}, "birefringence_at_long_wavelengths": 2.09, "birefringence_at_589_nm": 0.842, "abbe_number": null, "onset_of_direct_absorption_at_1_per_μm_eV": 0.93, "onset_above_band_gap_eV": 0.18, "onset_of_direct_absorption_at_10_per_μm_eV": 0.99, "direct_absorption_at_589_nm_per_μm": 7.5, "efficiency_of_an_ideal_solar_cell_0.5_μm_thick_by_direct_absorption_percent": 19.3}, "ground_state": {"method": "r²SCAN", "program": "dft", "energy_above_hull_meV_per_atom": 18, "magnetic_order": "ferromagnetic", "kind_of_order_is_decided_in_this_method": false}, "notes_on_the_results": {"notes": ["Every transition is moved up by 0.44 eV, which makes the least direct gap 0.93 eV, as in HSE06. The band gap in HSE06 is 0.75 eV, and without phonons nothing is absorbed between the two.", "The transition across r²SCAN's least direct gap, at Γ, is weak: its Kane energy 2|p|²/m is 0.17 eV, as a mean over polarisations. No transition at that point up to 3.0 eV higher has a mean Kane energy of 1 eV. But absorption is strong just above that gap, so the transition across the least direct gap doesn't describe the edge.", "Some polarisation reaches 1 per μm at 0.93 eV, and at 1.05 eV all of them do, a spread of 0.12 eV. The first polarisation lies at 5° from a and the last nearly perpendicular to the ab plane, 90° apart.", "Up to 8 eV, the mean ε₂, smoothed, has peaks of 23 at 1.1 eV, 0.73 at 2.2 eV and 0.77 at 3.6 eV.", "Light of 589 nm lies above the direct gap, so the index there is the real part of a complex one, which we haven't tested and which can change fast with the wavelength. The mean index rises by 0.1044 from 656 to 486 nm, for an Abbe number of 4.4, which doesn't count, since the crystal absorbs at or near those wavelengths.", "The mean indices, the absorption, its onsets and the efficiency are from n and k averaged over the three principal polarisations, whose permittivities are the eigenvalues of the complex tensor. The electronic permittivity is the mean of those eigenvalues in the static limit, and so needn't be the mean index squared. At 589 nm the three polarisations have indices of 0.92, 1.70 and 1.76, and coefficients 4πk/λ of 19, 1.3 and 2.3 per μm. The onsets that are given for single polarisations are for linear ones, which needn't be these. Where the polarisations differ much, a real film or powder can be far from their mean, depending on its grains' size and orientation. Strong transitions at lower photon energies push at least one polarisation's ε₁ near or below zero there. Local fields and those transitions' lifetimes would move and weaken that resonance, so the values at this wavelength are only rough.", "Sunlight (AM1.5G) offers 57.4 mA/cm² above the band gap of 0.75 eV, of which a film 500 nm thick on a mirror, with no reflection at its front, absorbs 44.9 by direct transitions. With only the radiative loss of a perfect absorber with that gap, a film's efficiency would be 19.3%.", "At photon energies where a polarisation has a negative ε₁ and an ε₂ under 0.05, it reflects light and hardly absorbs it, so its k counts as zero in the absorption, the onsets and the efficiency. That holds for a uniform film, and for these smeared lines, which have no far tails. Lines with tails could absorb much of that light, and so could a film of very fine grains, unless all three ε₁ are negative. Counting that k would raise the efficiency from 19.3 to 21.9%. Part of the solar current comes from photon energies at which a polarisation has a negative ε₁, and a flat face would reflect over 90% of its light. Leaving those k out would lower the efficiency from 19.3 to 16.2%.", "The remaining notes are on the crystal's structure and ground state.", "The crystal's relaxation moved far from the starting structure.", "The magnetic order is undecided, since the lowest states are too close to rank with confidence.", "The gap depends on the order: in r²SCAN and on the same k-points, another state, with opposed spins and no net moment, has a gap that is 0.12 eV wider.", "Without a U, the gap in r²SCAN of a compound with moments on an open d shell can be several times too narrow."]}, "run_times": {"this_property": ["HSE06 single point with band energies (20 atoms, 30 k-points, bands at 4 k-points, spin-polarised): 78 s on 16 vCPUs (AMD EPYC).", "PBEsol+U single point, 2 runs (20 atoms, 16 k-points, spin-polarised): 10 to 13 s each on 4 vCPUs (AMD EPYC).", "PBEsol+U search for the lowest filling of the orbitals (20 atoms, 16 k-points, spin-polarised, light settings): 11 s on 4 vCPUs (AMD EPYC).", "HSE06 single point with band energies (20 atoms, 30 k-points, bands at 4 k-points, spin-polarised): 3.4 min on 16 vCPUs (AMD EPYC).", "r²SCAN single point with independent-particle optics, 2 runs (20 atoms, 180 k-points, spin-polarised): 54 s (1 k-point for the optics, 33 empty bands) and 22 min (65 empty bands) on 16 vCPUs (AMD EPYC).", "Together these used 7.4 vCPU-hours."]}}